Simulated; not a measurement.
{"property": "XPS core-level shifts at a defect", "host": "zinc-blende GaSb", "formula": "GaSb", "space_group": "F-43m", "defect": "Sb on a site of Ga", "symbol": "Sb_Ga(+2)", "charge": 2, "series": ["Core-level shifts of the host's atoms around native defects in zinc-blende GaSb"], "method": "Every value is calculated by DFT, and not measured, in the plane-wave PAW program VASP 6.6.1. The cell has 216 sites, on a lattice from r²SCAN in our DFT code, with one mean-value k-point, a cutoff of 410 eV, a finer grid for the density than usual and the PAW files Ga_GW and Sb_d_GW. The Ga that gets a hole has Ga_d_GW instead, whose d shell is in the valence, both with the hole and without, but not in the relaxation or the table of atoms. The start is the lowest state of this charge in an earlier search of many sites, shapes and spins, in r²SCAN and HSE06. Its relaxation is in the meta-GGA r²SCAN, as a closed shell. That state's bonds, charges and core levels are used to choose at most three atoms, within 5.5 Å of the defect. On that structure, r²SCAN, the screened hybrid HSE06 and the GGA PBEsol give each one's binding energy as the difference of two total energies (ΔSCF), without and with a whole core hole. Its electron leaves the cell, the valence electrons relax, and the atoms and the other core electrons are held. The hole has no spin, and there is no spin–orbit coupling. Such an energy holds a constant of the PAW file, so only its shift is given, from a reference in the same supercell. Our own code aligns each cell with the perfect one by its far atoms' core levels, and takes out the potential of a charged defect's images, as Kumagai and Oba's point charges (Phys. Rev. B 89, 195205) in the crystal's calculated static permittivity. Bader charges are from critic2, with the smooth valence density summed in the whole density's basins, so they can differ from all-electron ones. The warm-ups start from neutral atoms' density, which in a charged cell draws a harmless warning from VASP's mixer (BRMIX).", "definitions": "A positive shift is to a higher binding energy. It's that between two peaks of one sample, with one Fermi level, in the limit of few defects. A defect that moves the Fermi level also moves all the peaks together, which isn't counted. A charged defect's own potential is counted, with no screening by free carriers or by a nearby defect of the other sign. The initial-state part is from the Kohn–Sham core level in the ground state, and the screening part is the rest, which is negative where the electrons screen the hole better than at the reference. The final state is the one that an SCF with a closed shell reached, and there are no satellites, widths or intensities. Few atoms lie beside a dilute defect, so a shift doesn't show that its peak could be seen. A small v is a vacancy.", "lab_check": "This method missed its lab check, whose mark was a mean miss of 25%. On 36 shifts of a host's atom with one or two known bonds changed, r²SCAN's mean miss was 0.63 eV, or 56% of the measured shifts' mean size (59% in HSE06 and 52% in PBEsol). Of the 34 that were measured at 0.3 eV or more, it gave 33 the right sign and 1 almost no shift, but it gave the smaller shift of Si–H in silicon the wrong sign. All are lines of O, C, Si, Ge or As, so no metal's line was checked, and none was measured at a lone defect in a bulk crystal. They are of the same bond at a surface, at an interface or in a film, where its strain, screening and charge differ. Our shift was too large in 13 of the 14 where our defect was charged (mostly O–H), and too small in 15 of the 22 where it was neutral. On 6 shifts between two forms of a guest, mostly in heavily doped or implanted samples, r²SCAN's mean miss was 2.55 eV (89%), with every sign right. Most of that miss is from two shifts in SiO₂ between forms of opposite charge, which it made about 2.5 times too large.", "known_error": "In our tests in r²SCAN, a cell about twice as large moved 35 shifts at 16 charged defects by a mean 0.02 eV (1.5% of their mean size) and at most 0.08, and 12 shifts at 6 neutral ones by a mean 0.04 eV (6%) and at most 0.15, at a deep defect in silicon. A cutoff of 600 eV with harder PAW files for the light elements moved 20 shifts by a mean 0.01 eV (0.7%). Like atoms' core levels in the perfect cells differ by up to 0.04 eV, and mostly by under 0.01, so a shift of under 0.1 eV means little. Searching 47 defects again, with three times the random moves, found a state that was over 0.1 eV lower at 5 of their 154 stable charges (3%), all in oxides.", "notes": ["With one k-point, atoms that should be alike beside a deep defect in silicon can differ in their places and shifts, and the most shifted of them is the one given. This host's narrow gap probably gives it the same error."], "lines": [{"line": "Sb 3d", "atom": "Sb1", "which": "part of the defect itself, on no site of Sb's own or sharing one", "neighbours_in_r²SCAN": "4 Sb at 2.85 Å", "Bader_charge_in_r²SCAN_e": 0.03, "against": "the line of Sb in the perfect crystal", "note": "With the hole the lowest empty level lies only 0.02 eV in r²SCAN above the highest filled one, at this k-point, and the far atoms feel only part of the charge that they do of a hole in the perfect crystal (65% in r²SCAN). So some charge may have fallen towards that hole, or another final state may lie close by, and this shift is less sure.", "shift_eV": {"r²SCAN": 1.58, "HSE06": 1.65}, "no_value": {"PBEsol": "With the core hole, a level was partly filled."}, "agreement_between_methods": "The two methods agree on the sign. They span 0.07 eV, or 4% of their mean size.", "parts_in_r²SCAN_eV": {"initial_state": 1.72, "screening": -0.14}, "alignment_and_images_included_in_r²SCAN_eV": 0.3, "reference_sites_in_r²SCAN": [{"neighbours": "4 Ga at 2.65 to 2.66 Å", "Bader_charge_e": -0.31}]}, {"line": "Ga 2p", "atom": "Ga7", "which": "of the Ga at and around the defect, the one with the largest initial-state shift, which is on or near a site of its own, 4.4 Å from the nearest part of the defect", "neighbours_in_r²SCAN": "4 Sb at 2.64 to 2.68 Å", "Bader_charge_in_r²SCAN_e": 0.31, "against": "the line of Ga in the perfect crystal", "shift_eV": {"r²SCAN": 0.42, "HSE06": 0.43, "PBEsol": 0.4}, "agreement_between_methods": "The three methods agree on the sign. They span 0.03 eV, or 7% of their mean size.", "parts_in_r²SCAN_eV": {"initial_state": 0.43, "screening": -0.01}, "alignment_and_images_included_in_r²SCAN_eV": 0.29, "reference_sites_in_r²SCAN": [{"neighbours": "4 Sb at 2.65 Å", "Bader_charge_e": 0.31}]}], "structure_in_r²SCAN": {"shape": "One Sb lies on a 4-fold site of Ga, with 4 Sb at 2.85 Å.", "largest_force_eV_per_Å": 0.03, "triplet_above_the_closed_shell_at_this_structure_and_k_point_eV": 0.54, "nearest_and_most_shifted_atoms": {"columns": "atom, x, y and z (Å from the defect's middle), Bader charge (e), and initial-state shift (eV; Ga 2p and Sb 3d) from its own site in the perfect crystal, or for one of the defect's own atoms from its reference. The initial-state shifts of Ga are rough here, with the d shell frozen, which has moved them by up to 0.6 eV, or more than their size", "rows": ["Sb1 0.000 0.000 0.000 +0.03 +1.72", "Sb2 1.649 1.632 1.649 -0.17 +0.90", "Sb3 1.647 -1.650 -1.631 -0.17 +0.90", "Sb4 -1.631 -1.648 1.650 -0.17 +0.90", "Sb5 -1.644 1.644 -1.644 -0.18 +0.89", "Ga6 3.117 0.047 -3.107 +0.31 +0.42", "Ga7 -3.113 -0.057 -3.111 +0.31 +0.43", "Ga8 -3.113 3.112 0.058 +0.31 +0.43", "Ga9 3.118 3.107 -0.049 +0.31 +0.43", "Ga10 0.057 3.113 -3.112 +0.31 +0.43", "Ga11 -3.108 -3.117 -0.047 +0.31 +0.43", "Ga12 -3.108 0.051 3.119 +0.31 +0.43", "Ga13 -0.048 3.109 3.119 +0.31 +0.43", "Ga14 -0.050 -3.120 -3.108 +0.31 +0.43", "Ga15 3.122 -0.065 3.120 +0.31 +0.43", "Ga16 3.120 -3.122 0.065 +0.31 +0.43"]}, "primitive_cell_Å": ["3.0663 -3.0663 0.0000", "-3.0662 0.0000 -3.0659", "3.0663 3.0663 0.0000"], "supercell_matrix": [[3, 6, 3], [3, 0, 3], [3, 0, -3]], "nearest_image_Å": 18.4}, "run_times": ["r²SCAN relaxation in VASP, with core levels and a triplet's single point (216 atoms): 6,788 s on 16 vCPUs (Intel Xeon).", "r²SCAN relaxation of the perfect cell in VASP, with core levels (216 atoms): 5,455 s on 16 vCPUs (Intel Xeon).", "r²SCAN single point in VASP, and its Bader charges in critic2, 2 runs (216 atoms): 4,642 to 5,053 s each on 16 vCPUs (AMD EPYC).", "r²SCAN single points without a core hole and with each, in VASP, from a semilocal warm-up, 4 runs (216 atoms): 3,660 to 5,727 s each on 16 vCPUs (AMD EPYC, Intel Xeon).", "HSE06 single point without a core hole, in VASP, from a semilocal warm-up, 4 runs (216 atoms): 12,891 to 20,549 s each on 16 vCPUs (AMD EPYC, Intel Xeon).", "HSE06 single point with a core hole, in VASP, from a semilocal warm-up, 4 runs (216 atoms): 15,067 to 25,053 s each on 16 vCPUs (Intel Xeon).", "PBEsol single points without a core hole and with each, in VASP, from a semilocal warm-up, 4 runs (216 atoms): 2,411 to 5,002 s each on 16 vCPUs (AMD EPYC).", "PBEsol single point without a core hole, in VASP, from a semilocal warm-up (216 atoms): 2,911 s on 16 vCPUs (AMD EPYC)."]}